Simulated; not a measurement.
{"formula": "ZnCr2O4", "space_group": "Fd-3m", "property": "the thermal expansion, the Grüneisen parameter, and the volume and bulk modulus when warm", "method": {"name": "quasi-harmonic phonons, starting from the crystal as relaxed in r²SCAN+U (U = 1 eV on Cr)", "program": "The DFT code; the learned potential PET-OMat", "settings": {"functional": "PBEsol", "axes": false}, "run_in": "PBEsol", "by_quantity": ["bulk modulus: PBEsol, Reuss's bound at 300 K, on the crystal relaxed again in that", "Grüneisen parameter, linear thermal expansion: PBEsol, quasi-harmonic to first order, at 300 K, on the crystal relaxed again in that", "heat capacity: PBEsol, quasi-harmonic to first order, at constant pressure, with the electrons' part, if any, at 300 K, on the crystal relaxed again in that", "mean linear thermal expansion: PBEsol, quasi-harmonic to first order, on the crystal relaxed again in that"], "in_general": "Phonons at a few wavevectors are calculated with the crystal pulled and pushed, after relaxing it in the chosen functional. Grüneisen's relation gives the expansion, at the volume of 0 K. Further anharmonicity and magnetic disorder are left out. For 50 simple crystals at 300 K, PBEsol and r²SCAN were typically 5–10% off measurement, and one time in ten a quarter off (Adachi, 2009; Corruccini and Gniewek, 1961; others). The DFT code gives the forces and stresses. Our own scripts take the compliance and the phonons by finite differences, and sum over the modes. Learned potentials, on structures that they relaxed, usually guide the choice of wavevectors and swelling.", "caveats": ["Learned potentials only chose its wavevectors and screened its stability.", "This first-order formula was chosen here over the full quasi-harmonic one because it matched measured expansions better, and this crystal may have been among those compared."]}, "values": {"mean_linear_thermal_expansion_at_300_K_by_PBEsol_in_10⁻⁶/K": 4.2, "mean_linear_thermal_expansion_from_300_to_1000_K_by_PBEsol_in_10⁻⁶/K": 5.8, "mean_Grüneisen_parameter_at_300_K_by_PBEsol": 0.8, "thermal_pressure_coefficient_at_300_K_by_PBEsol_in_MPa/K": 2.42, "Reuss_bulk_modulus_at_300_K_by_PBEsol_in_GPa": "189.8 (and 195.9 at 0 K without vibrations)", "heat_capacity_at_constant_pressure_at_300_K_by_PBEsol_in_J/(K·mol_of_atoms)": 18.6, "volume_at_300_K_with_vibrations_by_PBEsol_in_Å³_per_atom": "10.17 (and 10.08 without them)", "mean_linear_thermal_expansion_at_300_K_in_the_full_quasi-harmonic_approximation_by_PBEsol_in_10⁻⁶/K": 4.3, "share_of_the_positive_part_of_the_expansion_at_300_K_that_modes_with_a_negative_Grüneisen_parameter_cancel_by_PBEsol_in_%": 13}, "structure": {"origin_choice": 2, "cell": {"a": 8.33}, "sites": [["Zn", "8a", 0.125, 0.125, 0.125], ["Cr", "16d", 0.5, 0.5, 0.5], ["O", "32e", 0.2611, 0.2611, 0.2611]], "relaxed_in": "r²SCAN+U (U = 1 eV on Cr)", "starting_structure": "a measured one from the Crystallography Open Database"}, "notes_on_the_results": {"notes": ["Thermal expansion, quasi-harmonic to first order, in the DFT code with PBEsol, after relaxing the crystal again in that method, to 10.08 Å³ per atom. Its largest moment there is 2.28 μB, where r²SCAN+U gave 2.43. The phonons are frozen waves at one special wavevector, in a supercell of 56 atoms, with the crystal pulled and pushed by up to 0.8%. As a check, a set that samples the zone more coarsely (one special wavevector, in a supercell of 28 atoms) gives a mean coefficient of 4.3 × 10⁻⁶/K and a mean Grüneisen parameter of 0.80. Both sets were chosen by the learned potential PET-OMat, which gives 6.1 × 10⁻⁶/K for the mean coefficient, on a structure that the potential relaxed and DFT didn't.", "At 300 K the mean linear coefficient is 4.2 × 10⁻⁶/K. The mean coefficient is 0.3 at 100 K, 2.6 at 200 K, 5.1 at 400 K, 5.6 at 500 K, 6.1 at 700 K, 6.4 at 1000 K and 6.5 at 1300 K, and averages 5.8 from 300 to 1000 K. The modes and the stiffness are kept as at 0 K, so a real crystal's coefficient usually rises further when hot.", "At 300 K the coefficient is the mean Grüneisen parameter, 0.80, times the heat capacity, 3.03 J/(K cm³), over three times the bulk modulus, 190.8 GPa by Reuss's bound, all at the volume that zero-point motion gives at 0 K. The first two multiply to the thermal pressure coefficient, by which the pressure rises at fixed volume: 2.42 MPa/K. The full quasi-harmonic approximation, which lets the crystal soften as it swells and here, as a simplification, takes each frequency as a straight line in the strain, gives 4.3 × 10⁻⁶/K, and in insulators tends to overshoot.", "The lowest third of the modes, at 181 cm⁻¹ on average and with 44% of their kinetic energy on Cr, have a Grüneisen parameter of 0.06, and add 0.1 × 10⁻⁶/K to the mean coefficient. For the middle third (408 cm⁻¹, 68% on O) those are 1.19 and 2.1, and for the highest (563 cm⁻¹, 87% on O) 1.50 and 2.0. In the coarser set of wavevectors the parameters differ from these by up to 0.08, and the frequencies by up to 6%. Modes with a negative Grüneisen parameter cancel 13% of what the rest adds. In the coarser set that share is 13%.", "Zero-point motion changes the static crystal's volume by +0.72%, and warming to 300 K by a further +0.14%, which makes 10.17 Å³ per atom. That takes the bulk modulus from the static crystal's 195.9 GPa to 189.8. The heat capacity at 300 K is 18.5 J/(K·mol of atoms) at constant volume, and 18.6 at constant pressure.", "The calculated modes' frequencies follow, in cm⁻¹ at the volume of 0 K, with each one's Grüneisen parameter under an even pressure in brackets. At q = (1/2, 1/2, 0): 94 (−0.97), 96 (−1.18), 137 (−0.28), 146 (−0.97), 154 (0.39), 160 (0.08), 167 (0.85), 182 (0.32), 194 (0.61), 204 (−0.43), 218 (0.58), 246 (0.56), 251 (0.62), 287 (0.93), 294 (0.87), 317 (0.90), 318 (0.76), 351 (0.32), 413 (1.74), 429 (1.44), 430 (1.50), 442 (1.31), 443 (1.24), 448 (1.46), 451 (1.43), 455 (1.34), 462 (1.38), 467 (1.33), 474 (1.42), 480 (1.48), 516 (1.02), 518 (1.36), 529 (1.41), 550 (1.31), 568 (1.88), 573 (1.67), 578 (1.70), 580 (1.89), 594 (1.48), 627 (1.37), 628 (1.66), 667 (1.47). Here q is in the reciprocal axes of the conventional cell.", "In DFT the crystal is stable at the wavevectors that were calculated, near the volume that zero-point motion gives it, and hasn't been tested elsewhere. It is stable throughout the zone in the learned potential PET-OMat, on a structure that the potential relaxed and DFT didn't. Left out are defects, melting and other changes of phase, and any anharmonicity beyond the modes' shift with strain. The spins keep their order at 0 K, so what its loss does to the volume, which makes Invar and other magnets shrink, is left out too."]}, "run_times": {"this_calculation": ["PBEsol single point, 18 runs (28 atoms, spin-polarised): from 51 s to 1.9 min (both of those: 96 k-points) on 4 vCPUs (Intel Xeon), summing to 19 min.", "PBEsol single point, 34 runs (spin-polarised): from 50 s (28 atoms, 90 k-points) to 5.9 min (56 atoms, 48 k-points) on 16 vCPUs, summing to 86 min.", "PBEsol relaxation (28 atoms, 36 k-points, spin-polarised, 6 steps): 63 s on 16 vCPUs (Intel Xeon).", "The learned potential PET-OMat, relaxation, and quasi-harmonic phonons in supercells (14-atom unit cell): 1.7 min on 4 vCPUs (AMD EPYC).", "Together these used 25 vCPU-hours."]}}